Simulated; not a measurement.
{"formula": "CaPdBi2", "space_group": "Cmcm", "property": "plasma frequency and Fermi velocity", "method": {"name": "r²SCAN+rVV10", "program": "The DFT code and BoltzTraP2 26.3.1", "known_error": "In our tests on 28 metals, its plasma frequencies missed the measured ones by 13% in the median and were mostly too high, most of all in the magnets Fe and FeSn, at 1.7 and 2.6 times the measured."}, "notes": ["BoltzTraP2 interpolated the bands from 1212 irreducible k-points. The sums over the Fermi surface are at 300 K, without spin–orbit coupling. The plasma frequency is Drude's, unscreened. All electrons are taken to have one mean free path λ, which isn't calculated. Correlations that make electrons heavier are left out."], "caution": "The crystal's structure or ground state is in some doubt; see the notes after the results.", "structure": {"cell": {"a": 4.333, "b": 11.419, "c": 8.307}, "sites": [["Ca", "4c", 0, 0.0618, 0.25], ["Pd", "4c", 0, 0.7689, 0.25], ["Bi", "8f", 0, 0.364, 0.0434]], "relaxed_in": "r²SCAN+rVV10", "starting_structure": "a calculated one from the Alexandria database"}, "values": {"plasma_frequency_eV": 4.27, "rms_fermi_velocity_1e5_m_per_s": 6.31, "resistivity_times_mean_free_path_1e-16_ohm_m2": 18.3, "lowest_plasma_frequency_eV": 3.16, "highest_plasma_frequency_eV": 5.65, "resistivity_times_mean_free_path_along_best_axis_1e-16_ohm_m2": 11.0, "resistivity_times_mean_free_path_along_worst_axis_1e-16_ohm_m2": 30.0}, "ground_state": {"method": "r²SCAN+rVV10", "program": "dft", "energy_above_hull_meV_per_atom": 78, "magnetic_order": "none"}, "notes_on_the_results": {"notes": ["The plasma frequency is 5.65 eV along c, 3.59 along b and 3.16 along a, with a root mean square of 4.27. On their own k-mesh, these sums have 0.45 states per eV and atom at the Fermi level.", "The resistivity times λ is 11.0 × 10⁻¹⁶ Ω m² along c, 24.9 along b and 30.0 along a, with a harmonic mean of 18.3.", "The remaining notes are on the crystal's structure and ground state.", "Another structure of this formula, one from Alexandria in space group P4/nmm, lies 55 meV per atom below the crystal."]}, "run_times": {"this_property": ["r²SCAN+rVV10 single point with band energies, 7 runs (8 atoms, 240 k-points): from 14 s (bands at 83 k-points) to 28 s (bands at 1,212 k-points) on 16 vCPUs, summing to 2.5 min.", "BoltzTraP2, band interpolation and Boltzmann transport, 4 runs (8 atoms, 6 bands): from 6 s (83 irreducible k-points) to 10 s (1,212 irreducible k-points) on 4 vCPUs (AMD EPYC), summing to 30 s.", "Together these used 41 vCPU-minutes."]}}